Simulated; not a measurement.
{"formula": "MgFeB4", "space_group": "Cmmm", "property": "Bader charges", "method": {"name": "r²SCAN, with Bader's analysis of the density", "program": "our DFT code", "known_error": "In our tests on over 100 crystals, our DFT code's and VASP's mean charges of an element differed by 0.01 e in the median, and by about 0.3 e at most, in perchlorates, where our DFT code's match a calculation with all the electrons."}, "notes": ["Sites are numbered by element in the order of the structure's list, and are given only where an element's atoms differ by 0.05 e or more.", "A Bader charge is not an oxidation state: in a salt it's usually smaller, and in an alloy it also counts how the atoms share the space.", "Our own script averages the atoms' charges, and gives any maximum of the density on a bond between two like atoms of a non-metal or metalloid to those atoms.", "Electrons between the atoms, as in an electride, count as an atom's unless the density has a maximum there.", "The remaining notes are on the crystal's structure and ground state.", "r²SCAN puts the magnetic metals Cr, Fe and Co too low in energy beside many of their compounds, so one that has been made can seem unstable, most of all where that element is among its competing phases.", "r²SCAN can give a metal moments that are too large, or that the real one lacks, and can choose the wrong order."], "caution": "The crystal's structure or ground state is in some doubt; see the notes after the results.", "structure": {"cell": {"a": 7.062, "b": 9.103, "c": 3.167}, "sites": [["Mg", "4i", 0, 0.1981, 0], ["Fe", "4g", 0.3297, 0, 0], ["B", "4h", 0.1252, 0, 0.5], ["B", "4j", 0, 0.4066, 0.5], ["B", "8q", 0.2248, 0.342, 0.5]], "relaxed_in": "r²SCAN", "starting_structure": "a calculated one, made by putting other elements into a structure from the Materials Project or the Crystallography Open Database and relaxing it with the learned potential PET-OMat"}, "values": {"mean_charges_e": {"Mg": 1.72, "Fe": 0.49, "B": -0.55}, "charges_of_unlike_sites_e": {"B1": -0.6, "B2": -0.61, "B3": -0.5}, "mean_basin_volumes_Å3": {"Mg": 4.9, "Fe": 9.3, "B": 9.2}}, "ground_state": {"method": "r²SCAN", "program": "our DFT code", "energy_above_hull_meV_per_atom": 8, "magnetic_order": "antiferromagnetic"}, "notes_on_the_results": {"notes": ["The remaining notes are on the crystal's structure and ground state.", "The crystal lies 8 meV per atom above another structure of this formula, one from OQMD in space group Pbam."]}, "run_times": {"this_property": ["Our DFT code, r²SCAN single point with Bader charges (24 atoms, 512 k-points, spin-polarised): 42 s on 16 vCPUs (AMD EPYC)."]}}